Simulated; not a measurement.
{"formula": "CeO2", "space_group": "Fm-3m", "property": "spin–orbit splittings at the band edges", "method": {"name": "r²SCAN with spin–orbit coupling", "program": "dft", "known_error": "In our tests on 11 semiconductors with no atom heavier than tellurium, r²SCAN's split-off energies were typically 5% under the measured ones (in Carrier and Wei, arXiv:cond-mat/0403409), while its gaps are usually too narrow, and its spin splittings have had only one test against measurement (Sakano et al., arXiv:1205.3005)."}, "notes": ["The bands, and so the gap, were made self-consistent with spin–orbit coupling, with no atom moved.", "The crystal has an inversion, which with time reversal keeps every level twofold, so no band's spins are split.", "Coordinates of k are in the reciprocal axes of the conventional cell.", "The remaining notes are on the crystal's structure and ground state.", "The gap in r²SCAN is typically 20 to 30% too narrow, by our tests."], "structure": {"cell": {"a": 5.438}, "sites": [["Ce", "4a", 0, 0, 0], ["O", "8c", 0.25, 0.25, 0.25]], "relaxed_in": "r²SCAN", "starting_structure": "a measured one from the Crystallography Open Database"}, "values": {"r²SCAN_gap_without_the_coupling_eV": 2.2, "r²SCAN_gap_with_the_coupling_eV": 2.12, "valence_top_at": "near k = (0.53, 0.53, 0)", "conduction_bottom_at": "L", "valence_spin_splitting_meV": 0, "valence_spin_splitting_coefficient_α_eV_Å": 0, "conduction_spin_splitting_meV": 0, "conduction_spin_splitting_coefficient_α_eV_Å": 0}, "measured": ["Measured: band gap 3.2 eV (bulk)."], "ground_state": {"method": "r²SCAN", "program": "dft", "energy_above_hull_meV_per_atom": 0, "magnetic_order": "none"}, "notes_on_the_results": {"notes": ["Without the coupling, neither edge is a threefold level that lies clear of the other bands, so no split-off energy is given."]}, "run_times": {"this_property": ["r²SCAN+SOC single point with band energies (3 atoms, 6×6×6 k-mesh, with a search for the band edges): 21 s on 4 vCPUs (Intel Xeon)."]}}